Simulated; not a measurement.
{"formula": "MgSiO3", "space_group": "R-3", "property": "relaxed structure and ground state", "method": {"name": "BEEF-vdW", "program": "VASP 6.6.1", "in_general": "The crystal is relaxed with density functional theory in VASP, a plane-wave PAW code, using BEEF-vdW, a nonlocal van der Waals functional that was trained on molecules, solids and surfaces, with spin. DFT starts from a learned potential's guess (PET-MAD or PET-OMat) where that lies near the starting structure, and from the starting structure too where the guess goes far. A few collinear magnetic orders are tried wherever a moment survives, and the relaxation keeps the starting symmetry unless such an order lowers it. All this is at 0 K, for perfectly ordered crystals, without zero-point energy, spin–orbit coupling or a Hubbard U. VASP gives the energies, forces and stresses, and our own optimiser moves the atoms and the cell, with the stress corrected for the finite cutoff."}, "structure": {"cell": {"a": 4.789, "c": 13.748}, "sites": [["Mg", "6c", 0, 0, 0.1391], ["Si", "6c", 0, 0, 0.3423], ["O", "18f", 0.011, 0.3814, 0.9266]], "relaxed_in": "BEEF-vdW", "starting_structure": "a calculated one from the Materials Project", "before_relaxation": {"space_group": "R-3", "cell": {"a": 4.787, "c": 13.729}, "sites": [["Mg", "6c", 0, 0, 0.1396], ["Si", "6c", 0, 0, 0.3421], ["O", "18f", 0.0114, 0.3815, 0.9265]]}}, "values": {"volume_Å3_per_atom": 9.1, "density_g_per_cm3": 3.66, "formation_energy_eV_per_atom": -2.69, "band_gap_eV": 5.95, "least_direct_gap_eV": 6.07, "magnetic_order": "none"}, "notes_on_the_results": {"notes": ["Relaxed MgSiO₃: space group R-3, 10 atoms in the primitive cell, 9.10 Å³ per atom, 3.66 g/cm³", "Neighbours: Mg has 6 O (3 at 2.01 and 3 at 2.21 Å) [MgO₆ octahedron, angles 70 to 101°]. Si has 6 O (3 at 1.78 and 3 at 1.85 Å) [SiO₆ octahedron, angles 80 to 97°]. O has 2 Si at 1.78 and 1.85 Å and 2 Mg at 2.01 and 2.21 Å. The shortest Si–Si distance is 2.78 Å, Mg–Si 2.79 Å and Mg–Mg 2.87 Å.", "Formation energy: −2.690 eV per atom, from hcp Mg (space group P6_3/mmc), Si (space group Fd-3m) and O₂ molecules.", "Magnetism: no moments survive from a start with parallel spins.", "Band gap (BEEF-vdW): 5.95 eV, indirect, from a point near k = (0.12, 0.16, 0.07) to Γ. The least direct gap is 6.07 eV, at Γ. Here k is in the reciprocal axes of the conventional cell."]}, "run_times": {"this_calculation": ["VASP, BEEF-vdW single point, 2 runs (10 atoms): 32 s (245 k-points) and 38 s (4×4×4 k-mesh, spin-polarised, light settings) on 16 vCPUs.", "The learned potential PET-OMat, finite-difference Hessian to precondition DFT's relaxation (10 atoms): 11 s on 4 vCPUs (Intel Xeon).", "VASP, BEEF-vdW relaxation (10 atoms, 4×4×4 k-mesh, 3 steps): 45 s on 16 vCPUs (AMD EPYC).", "VASP, BEEF-vdW single point with band energies (10 atoms, 100 k-points, bands at 190 k-points): 83 s on 16 vCPUs (AMD EPYC).", "Together these used 54 vCPU-minutes."]}}